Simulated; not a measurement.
{"formula": "Li2In2SiSe6", "space_group": "Cc", "property": "relaxed structure and ground state", "method": {"name": "LAK", "program": "VASP 6.6.1", "in_general": "The crystal is relaxed with density functional theory in VASP, a plane-wave PAW code, using LAK, a meta-GGA functional, with spin. DFT starts from a learned potential's guess (PET-MAD or PET-OMat) where that lies near the starting structure, and from the starting structure too where the guess goes far. A few collinear magnetic orders are tried wherever a moment survives, and the relaxation keeps the starting symmetry unless such an order lowers it. All this is at 0 K, for perfectly ordered crystals, without zero-point energy, spin–orbit coupling, a Hubbard U or long-range dispersion forces. VASP gives the energies, forces and stresses, and our own optimiser moves the atoms and the cell, with the stress corrected for the finite cutoff."}, "values": {"volume_Å3_per_atom": 26.85, "density_g_per_cm3": 4.19, "formation_energy_eV_per_atom": -0.909, "band_gap_eV": 2.17, "least_direct_gap_eV": 2.17, "magnetic_order": "none"}, "structure": {"cell": {"a": 12.944, "b": 7.523, "c": 12.903, "beta": 109.87}, "sites": [["Li", "4a", 0, 0.1027, 0], ["Li", "4a", 0.2061, 0.2957, 0.6603], ["In", "4a", 0.0183, 0.4044, 0.3082], ["In", "4a", 0.342, 0.0667, 0.0042], ["Si", "4a", 0.272, 0.2319, 0.2484], ["Se", "4a", 0.0134, 0.255, 0.4913], ["Se", "4a", 0.1993, 0.2577, 0.0623], ["Se", "4a", 0.2031, 0.016, 0.8001], ["Se", "4a", 0.2231, 0.478, 0.3239], ["Se", "4a", 0.393, 0.2322, 0.6187], ["Se", "4a", 0.4579, 0.2462, 0.3038]], "relaxed_in": "LAK", "starting_structure": "a measured one from the Crystallography Open Database", "before_relaxation": {"space_group": "Cc", "cell": {"a": 12.621, "b": 7.379, "c": 12.58, "beta": 109.7}, "sites": [["Li", "4a", 0, 0.099, 0], ["Li", "4a", 0.2094, 0.312, 0.6569], ["In", "4a", 0.0208, 0.4053, 0.3112], ["In", "4a", 0.3433, 0.0672, 0.0079], ["Si", "4a", 0.2745, 0.2318, 0.2524], ["Se", "4a", 0.0157, 0.2563, 0.4948], ["Se", "4a", 0.1995, 0.2632, 0.0634], ["Se", "4a", 0.2034, 0.0186, 0.8032], ["Se", "4a", 0.2287, 0.4793, 0.3331], ["Se", "4a", 0.3962, 0.2323, 0.6213], ["Se", "4a", 0.4631, 0.2473, 0.3029]]}}, "measured": ["Measured at an unlisted temperature: a = 12.621 Å, b = 7.379 Å, c = 12.580 Å and β = 109.70° (Yin et al., Inorganic Chemistry, 2012; COD 4329225). The relaxed volume is 7.1% larger. In the measured cell, the relaxed fractional coordinates put every atom within 0.15 Å of its measured place."], "notes_on_the_results": {"notes": ["Relaxed Li₂In₂SiSe₆: space group Cc, 22 atoms in the primitive cell, 26.85 Å³ per atom, 4.19 g/cm³", "Neighbours: Li1 has 4 Se (1 at 2.66, 2 at 2.69 and 1 at 2.70 Å) [LiSe₄, with angles of 88 to 122°]. Li2 has 4 Se at 2.66 to 2.78 Å [LiSe₄, with angles of 89 to 121°]. In1 and In2 have 4 Se at 2.64 to 2.68 Å [InSe₄ tetrahedron, angles 93 to 118°]. Si has 4 Se (1 at 2.26, 2 at 2.27 and 1 at 2.28 Å) [SiSe₄ tetrahedron, angles 104 to 115°]. Se1 and Se5 have 2 In at 2.64 to 2.65 Å and 2 Li at 2.69 to 2.72 Å. Se2, Se3, Se4 and Se6 have 1 Si at 2.26 to 2.28 Å, 1 In at 2.64 to 2.68 Å and 1 Li at 2.66 to 2.78 Å. The shortest Li–Si distance is 3.74 Å, In–Si 3.77 Å and In–In 3.95 Å.", "DFT ends in this structure both from the starting structure and from a learned potential's guess.", "Formation energy: −0.909 eV per atom, from bcc Li (space group Im-3m), tetragonal In (space group I4/mmm), Si (space group Fd-3m) and trigonal Se (space group P3_121).", "Magnetism: no moments survive from a start with parallel spins.", "Band gap (LAK): 2.17 eV, direct, at Γ."]}, "run_times": {"this_calculation": ["The learned potential PET-MAD, first guess at the structure, which DFT may not use (22 atoms): 19 s on 4 vCPUs (AMD EPYC).", "VASP, LAK single point, 3 runs (22 atoms): from 4.7 min (15 k-points, spin-polarised, light settings) to 6.7 min (32 k-points) on 16 vCPUs (AMD EPYC), summing to 17 min.", "The learned potential PET-OMat, finite-difference Hessian to precondition DFT's relaxation, 2 runs (22 atoms): 17 s each on 4 vCPUs (AMD EPYC).", "VASP, LAK relaxation, 2 runs (22 atoms, 7 steps): 19 min (15 k-points) and 21 min (9 k-points) on 16 vCPUs (AMD EPYC).", "VASP, LAK single point with band energies (22 atoms, 18 k-points, bands at 65 k-points): 18 min on 16 vCPUs (AMD EPYC).", "Together these used 20 vCPU-hours."]}}